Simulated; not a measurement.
{"formula": "Ta2Nb3Al", "space_group": "Cmmm", "property": "orbital make-up of the electronic states", "method": {"name": "r²SCAN, with Löwdin's projections of the states", "program": "our DFT code", "known_error": "In our tests on 61 crystals, our DFT code and VASP agreed within 0.05 eV on a centre and 1 point on a share nine times in ten, but another choice of orbitals often changes a share by 10 to 60% of itself, and typically moves a centre by 0.1 eV, or by 0.3 for an early metal's d and 0.7 for a metal's p."}, "notes": ["Our DFT code projects the states on free atoms' orbitals, made orthogonal by Löwdin's method, and our own script averages over energy, so counts and shares are approximate.", "A shell's centre is the mean energy of the middle 80% of its filled states, over all its element's atoms, and its marks are the means around their 10% and 90% points. Its count includes its share of the bonds, so a formally empty shell has one too.", "Energies are from the Fermi level, and states are counted down to −17 eV. A shell may have gaps between its marks, so its centre is a mean and needn't be a level. Weight in a distant band can pull a mark far out, and the centre too.", "Densities of states are of both spins, and are converged to about 5%, except beside narrow peaks and in dips. Those at the Fermi level are averaged over about 0.1 eV, so beside a steep edge they take in its tail.", "The rest of the states lies in shells that aren't named, such as most elements' outer s, or in no orbital, as between the atoms. Most metals' empty p shells aren't projected on, so their neighbours' counts and shares take in part of that weight.", "These states are calculated without spin–orbit coupling, which would split Ta 5d."], "structure": {"cell": {"a": 4.514, "b": 13.678, "c": 3.434}, "sites": [["Ta", "4i", 0, 0.3383, 0], ["Nb", "2c", 0.5, 0, 0.5], ["Nb", "4j", 0, 0.1679, 0.5], ["Al", "2a", 0, 0, 0]], "relaxed_in": "r²SCAN", "starting_structure": "a calculated one from the Alexandria database"}, "values": {"filled_shells": {"Ta 5d": {"electrons_per_atom": 4.0, "centre_eV": -1.66, "lower_mark_eV": -3.5, "upper_mark_eV": -0.3}, "Nb 4d": {"electrons_per_atom": 4.3, "centre_eV": -1.83, "lower_mark_eV": -3.9, "upper_mark_eV": -0.4}, "Al 3p": {"electrons_per_atom": 2.3, "centre_eV": -2.57, "lower_mark_eV": -5.0, "upper_mark_eV": -0.5}}, "states_at_the_fermi_level_per_eV_per_atom": 1.01, "mean_states_per_eV_per_atom_in_ranges_from_the_fermi_level": {"−1.5 to 0 eV": 1.24, "−0.3 to 0 eV": 1.15, "0 to 0.3 eV": 0.78, "0 to 1.5 eV": 0.67}, "shares_at_the_fermi_level_percent": {"Nb 4d": 47, "Ta 5d": 33, "Al 3p": 6, "the rest": 13}, "states_at_the_fermi_level_per_eV_per_atom_of_its_element": {"Ta 5d": 1.01, "Nb 4d": 0.96, "Al 3p": 0.37}}, "ground_state": {"method": "r²SCAN", "program": "our DFT code", "energy_above_hull_meV_per_atom": 73, "magnetic_order": "none"}, "notes_on_the_results": {"notes": ["Within 1.5 eV of the Fermi level the density of states, per eV and atom and averaged over about 0.1 eV, is highest (1.40) at −0.70 eV. Within 1.5 eV of the Fermi level it is lowest (0.46) at +0.95 eV."]}, "run_times": {"this_property": ["Our DFT code, r²SCAN single point with density of states (6 atoms, 640 k-points, 4,275-point k-mesh for the density of states): 12 s on 16 vCPUs (AMD EPYC)."]}}